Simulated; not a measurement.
{"formula": "RbGeI3", "space_group": "Pnma", "property": "spin–orbit splittings at the band edges", "method": {"name": "r²SCAN with spin–orbit coupling", "program": "dft", "known_error": "In our tests on 11 semiconductors with no atom heavier than tellurium, r²SCAN's split-off energies were typically 5% under the measured ones (in Carrier and Wei, arXiv:cond-mat/0403409), while its gaps are usually too narrow, and its spin splittings have had only one test against measurement (Sakano et al., arXiv:1205.3005)."}, "notes": ["The bands, and so the gap, were made self-consistent with spin–orbit coupling, with no atom moved.", "The crystal has an inversion, which with time reversal keeps every level twofold, so no band's spins are split.", "Coordinates of k are in the reciprocal axes of the conventional cell.", "The remaining notes are on the crystal's structure and ground state.", "The gap of a halide in r²SCAN+rVV10 is typically 25 to 35% too narrow, by our tests.", "With spin–orbit coupling a gap in r²SCAN+rVV10 is usually too narrow, so it needn't be nearer the real one than the gap without."], "caution": "The crystal's structure or ground state is in some doubt; see the notes after the results.", "values": {"r²SCAN_gap_without_the_coupling_eV": 2.33, "r²SCAN_gap_with_the_coupling_eV": 2.21, "valence_top_at": "near k = (0, 0.17, 0)", "conduction_bottom_at": "near k = (0.46, 0, 0)", "valence_spin_splitting_meV": 0, "valence_spin_splitting_coefficient_α_eV_Å": 0, "conduction_spin_splitting_meV": 0, "conduction_spin_splitting_coefficient_α_eV_Å": 0}, "structure": {"cell": {"a": 10.19, "b": 4.445, "c": 16.781}, "sites": [["Rb", "4c", 0.0767, 0.25, 0.1705], ["Ge", "4c", 0.3412, 0.25, 0.9385], ["I", "4c", 0.2098, 0.25, 0.7898], ["I", "4c", 0.3324, 0.25, 0.5014], ["I", "4c", 0.4751, 0.25, 0.1122]], "relaxed_in": "r²SCAN+rVV10", "starting_structure": "a calculated one from the Materials Cloud three-dimensional crystals database, as copied in the data set Massive Atomic Diversity"}, "ground_state": {"method": "r²SCAN+rVV10", "program": "dft", "energy_above_hull_meV_per_atom": 0, "magnetic_order": "none"}, "notes_on_the_results": {"notes": ["Without the coupling, neither edge is a threefold level that lies clear of the other bands, so no split-off energy is given.", "The remaining notes are on the crystal's structure and ground state.", "The ground state's band edges weren't searched for again with spin–orbit coupling, so its gap with that may be too wide."]}, "run_times": {"this_property": ["r²SCAN single point (20 atoms, 16 k-points): 23 s on 4 vCPUs (AMD EPYC).", "r²SCAN single point (20 atoms, 60 k-points): 12 s on 16 vCPUs (AMD EPYC).", "r²SCAN single point with band energies, 2 runs (20 atoms, 16 k-points): 15 s (bands at 19 k-points) and 26 s (bands at 38 k-points) on 16 vCPUs (AMD EPYC).", "r²SCAN+SOC single point with band energies (20 atoms, 16 k-points, with a search for the band edges over many further k-points): 37 s on 16 vCPUs (AMD EPYC).", "Together these used 26 vCPU-minutes."]}}